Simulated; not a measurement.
{"formula": "CrTe2", "space_group": "P-3m1", "property": "sound speeds, the Debye temperature, and rough estimates of the thermal conductivity", "method": {"name": "Christoffel's equation for sound, starting from the crystal as relaxed in PBE+U (U = 2.8 eV on Cr)", "program": "dft", "run_in": "PBE+U", "by_quantity": ["Debye temperature, longitudinal speed of sound, transverse speed of sound: PBE+U, from the elastic constants"], "in_general": "The elastic constants, from strained cells in the ground state's own method, give the speeds and the Debye temperature. Cahill's model gives the conductivity of a glass, and Slack's formula a rough one for the crystal, with no scattering calculated and the anharmonicity guessed from Poisson's ratio. In our test on 51 measured crystals, with r²SCAN's elastic constants, Slack's was typically off by a factor of 2.6, either way. The ground state's own program gives the stresses. Our own scripts fit the elastic constants to them, and apply the published formulas."}, "caution": "Some of these results are doubtful; see the notes after them.", "structure": {"cell": {"a": 4.052, "c": 5.743}, "sites": [["Cr", "1a", 0, 0, 0], ["Te", "2d", "1/3", "2/3", 0.2598]], "relaxed_in": "PBE+U (U = 2.8 eV on Cr)", "starting_structure": "a calculated one from the Materials Project"}, "values": {"longitudinal_sound_speed_of_a_polycrystal_in_km/s": 2.63, "shear_sound_speed_of_a_polycrystal_in_km/s": 0.98, "Debye_mean_of_the_sound_speeds_in_km/s": 1.06, "highest_sound_speed_in_any_direction_in_km/s": 2.92, "lowest_sound_speed_in_any_direction_in_km/s": 0.63, "acoustic_impedance_of_a_polycrystal_in_MRayl": 16.4, "Debye_temperature_from_the_elastic_constants_in_K": 105, "least_lattice_thermal_conductivity_at_300_K_by_Cahill's_model_in_W/(m_K)": 0.28, "lattice_thermal_conductivity_at_300_K_by_Slack's_formula_in_W/(m_K)": null}, "notes_on_the_results": {"notes": ["Sound, from the elastic constants by the DFT code's PBE+U: in a polycrystal 2.63 km/s lengthwise and 0.98 in shear, from a bulk modulus of 35.2 GPa, a shear modulus of 6.0 GPa and a density of 6.25 g/cm³. Its acoustic impedance is 16.4 MRayl.", "The three waves' speeds in km/s are 2.87, 1.45 and 0.63 along a; 2.54, 0.80 and 0.80 along c. Over all directions they range from 0.63 to 2.92.", "Debye temperature: 105 K, from a mean speed of 1.06 km/s, which is over the single crystal's directions and weights the slowest waves most.", "Cahill's model gives 0.28 W/(m K) at 300 K for the conductivity that its lattice would have as a glass, which is roughly the least that it could have.", "In PBE+U it is a metal, whose electrons carry and scatter heat, so Slack's estimate is left out.", "PBE+U has no long-range dispersion forces, so any speed that rests on contacts between neutral layers, chains or molecules is unsure."], "on_the_method": {"caveats": ["PBE+U has no long-range dispersion forces, so any speed that rests on contacts between neutral layers, chains or molecules is unsure."]}}, "run_times": {"this_calculation": ["PBE+U relaxation in a fixed cell for the elastic constants, 5 runs (6 atoms, 1,734 k-points, spin-polarised): from 9 s (1 step) to 5.1 min (4 steps) on 16 vCPUs, summing to 13 min."]}}